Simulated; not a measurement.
{"defect": "C in place of Si (an antisite)", "place": "6.4 Å into the 4H-SiC from interface 2, the C face, (000-1), of 4H-SiC under SiO₂", "stack": "SiO₂ on the polar faces of 4H-SiC", "series": ["C on the Si site of 4H-SiC in a stack of SiO₂ on the polar faces of 4H-SiC, by its depth at interface 2, the C face, (000-1), of 4H-SiC under SiO₂"], "model": "The clean cell has 282 atoms and is 11.1 × 11.1 Å in the plane. It repeats 15 Å of 4H-SiC and 11 Å of amorphous SiO₂, with no vacuum. In the plane the 4H-SiC has r²SCAN's lattice constant (a = 3.078 Å). The film is one small, fully bonded network of about 2.2 g/cm³, which stands in for the glass. Interface 1 has 11 Si–O bonds to the film, with one C adatom on three Si. Interface 2 has eight C–Si and three C–O bonds to the film. The cell is one of 48 networks that were annealed by switching bonds under a model of springs, with eight H atoms on chosen sorts of site. The learned potential PET-MAD relaxed the lowest, and r²SCAN chose among eight for a low energy, a clean gap, a small field in the channel and a usual density. The cell was aged until 47 anneals and pushes with PET-MAD proposed nothing that r²SCAN put 0.01 eV lower. r²SCAN then relaxed its atoms and its period. A real interface has many local structures, and this is only one.", "method": "Plane-wave PAW DFT in our DFT code, with waves that fade out about a cutoff of 510 eV and end at 561, the one k-point (¼, ¼, ¼) and 0.01 eV of Gaussian smearing. The meta-GGA r²SCAN and the screened hybrid HSE06 each relaxed all the atoms, at a fixed lattice. The learned potential PET-MAD, which knows no charge, relaxed 50 starts near this site and proposed 12 forms. Rough neutral single points, and then the relaxed states' orbitals, suggested which charges could be stable with the Fermi level between about -0.3 and 3.4 eV on HSE06's scale below. No charge past ±4 was tried, nor past ±2 in a cell that differs from the clean one only by an O atom or an added H. r²SCAN relaxed the likeliest forms, and some that were built by rule, with the charge +2, +1, 0, −1 or −2. In each charge that it held, it also relaxed any new form among the lowest two that another learned potential found from those forms and 32 or more distortions. That search had two rounds, whose starts and forms are counted together, repeats included. The second had more and other distortions, and handed up to twice as many forms to r²SCAN. HSE06 relaxed the lowest of them and further starts, with the charge +1, 0 or −1. Each charge's lowest state was then solved again, in every functional, with a free spin and a search for lower electronic states. A charge counts only if it stays at the defect. Its periodic images are removed by this study's own solution of Komsa and Pasquarello's model, with a Gaussian charge and a fitted dipole between layers of calculated permittivity, lined up at the far atoms. As a check, HSE06 relaxed each state again in a cell of twice the area, without that search. A layer's band edges are calculated apart, in the same functional on a k-mesh, and lined up by the potential at its inner atoms. They are the bulk material's, and lack a thin layer's confinement, though a monolayer's are those of the lone sheet. A crystal's have r²SCAN's shift from spin–orbit coupling, which nothing else has, and a glass's lie in the tails of its bands. No energy has vibrations or temperature.", "known_errors": "Against 10 measured levels of dangling bonds at Si and SiC under SiO₂, HSE06 was 0.58 eV off on average (28% of the gap). That failed our check, as it did no better between like cases than predicting no change. On Si its +1/0 levels were on average 0.31 eV too low (28%), and its 0/−1 levels 0.13 eV too high (12%). On SiC those of a C adatom over a second-layer C, which may not be the measured centre, were 2.01 eV too high (62%). On the hollow site, which was tried afterwards, its +1/0 level was 0.43 eV too low (13%), and its 0/−1 level 0.92 eV too high (28%). Against 46 measured levels of main-group defects in bulk crystals, placed in the middle of such stacks' channels, HSE06 gave a value for 43, and was 0.13 eV off on average (7% of the gap). That missed our marks, but beat predicting no change between like cases. Against 24 measured levels of transition metals placed likewise, HSE06 was 0.18 eV off on average (13% of the gap). That passed our check. Against 9 measured levels in insulators, which are less surely assigned, HSE06 gave a value for 7, and was 0.54 eV off on average (8% of the insulator's calculated gap), mostly too low. That missed our marks, but beat predicting no change between like cases. Against 36 measured valence offsets at insulators, HSE06 was 0.73 eV off on average (36% of their size), mostly too low. That missed our marks, but beat predicting no change between like cases. HSE06's isotropic hyperfine couplings were a median of 22% from 9 measured ones. That missed our marks, but beat predicting no change between like cases. This stack's HSE06 barrier for holes from 4H-SiC into amorphous SiO₂, at its (0001) face, is 0.64 eV (23%) under the median of 4 laboratories' measurements, which span 1.1 eV. This stack's HSE06 barrier for electrons from the valence edge of 4H-SiC into amorphous SiO₂, at its (0001) face, is 0.72 eV (12%) under one laboratory's measurement. A 4×4 k-mesh moved r²SCAN's formation energies of seven defects by up to 0.03 eV (about 1%) in a stack on Si that is 12 Å wide, and a Si vacancy's by 0.18 eV (about 5%) in one of 11 Å. The search for forms had one round unless the method says two, and it can miss a lower one, above all in a glass. After one round, a harder search put some charge over 0.1 eV lower in r²SCAN in 18 of 70 random defects, by 0.55 eV on average (19% of those formation energies) and up to 1.3. After two, a third round did so in 8 of 50 others, by 0.47 eV on average (23% of those formation energies) and up to 1.0. A state with fewer than two unpaired electrons had our DFT code's light search for lower electronic states, and its standard one lowered none of 180 such states. In 139 defects, VASP's r²SCAN levels on the same structures differed by 0.02 eV on average (0.8% of the first layer's HSE06 gap).", "notes": ["None of the other charges that were tried gave HSE06 a deep level in that range. This cell can't show a shallow level."], "conventions": "Edges, levels and orbitals count from each functional's own valence edge of 4H-SiC, where that layer comes nearest to the defect. A formation energy has the Fermi level there, and exchanges atoms with graphite and Si. A solid element has its r²SCAN structure, a dense k-mesh, and no spin unless it's Cr, Mn, Fe, Co or Ni. Atoms keep their numbers in the clean stack. The near atoms' places count from the defect's centre, with z across the layers. Each is at its periodic image nearest that, so a bond may cross the cell's edge. An IAO charge is an atom's charge in our DFT code's intrinsic atomic orbitals.", "the_site_in_the_clean_stack_in_HSE06": {"atoms": [{"atom": "Si90", "bonds_angstrom": ["C 1.880", "C 1.882", "C 1.884", "C 1.885"], "bond_angles_degrees": [109.1, 109.2, 109.3, 109.6, 109.7, 109.9], "iao_charge": 1.07}]}, "band_edges_eV": {"HSE06": {"4H-SiC": {"valence": 0.0, "conduction": 3.13}, "amorphous SiO₂": {"valence": -2.45, "conduction": 5.02}}, "HISS": {"4H-SiC": {"valence": 0.0, "conduction": 3.67}, "amorphous SiO₂": {"valence": -2.77, "conduction": 5.78}}, "TASK": {"4H-SiC": {"valence": 0.0, "conduction": 2.96}, "amorphous SiO₂": {"valence": -2.22, "conduction": 6.28}}, "r²SCAN": {"4H-SiC": {"valence": 0.0, "conduction": 2.6}, "amorphous SiO₂": {"valence": -2.01, "conduction": 4.35}}, "G₀W₀ from HSE06, in the bulk crystal, on HSE06's scale, with no like correction to the defect's levels": {"known_error": "G₀W₀'s edges aren't shown to be better than the hybrids'. It has no vertex terms or vibrations, its gap of Si is 1.41 eV, or 26% over the 1.12 measured at room temperature, and a start from r²SCAN made seven crystals' gaps 6 to 15% narrower.", "4H-SiC": {"valence": -0.68, "conduction": 3.01}}}, "lowest held charges as the Fermi level rises through the gap of 4H-SiC": {"HSE06": ["0"], "HISS": ["0"], "TASK": ["0"], "r²SCAN": ["0"]}, "U = E(q+1) + E(q−1) − 2E(q), in eV, by q": {"0": {"r²SCAN": 4.07}}, "charge_states": [{"charge": "0", "formation_energy_eV": {"HSE06": 3.79, "HISS": 4.14, "r²SCAN": 3.85}, "in_HSE06": {"net_spin_moment_mu_B": 0, "atoms": [{"atom": "C283", "bonds_angstrom": {"C105": 1.655, "C75": 1.656, "C74": 1.664, "C67": 1.667}, "bond_angles_degrees": [109.1, 109.4, 109.4, 109.6, 109.6, 109.8], "iao_charge": 0.1}], "new_bonds_angstrom": {"C67–C283": 1.67, "C74–C283": 1.66, "C75–C283": 1.66, "C105–C283": 1.66}, "largest_move_of_a_host_atom_angstrom": {"within 5 Å": 0.22, "beyond": 0.03}, "included_correction_for_periodic_images_eV": 0.0, "near_atoms_angstrom": {"C283": [0.0, 0.0, 0.0], "C105": [0.0, 0.0, 1.66], "C75": [-1.13, 1.08, -0.55], "C74": [-0.38, -1.52, -0.56], "C67": [1.51, 0.44, -0.56], "Si60": [-1.25, 1.19, -2.46], "Si120": [-1.69, -0.48, 2.44], "Si109": [1.27, -1.22, 2.44], "Si106": [0.42, 1.71, 2.44], "Si84": [-0.83, 2.9, -0.01], "Si59": [-0.42, -1.69, -2.47], "Si78": [0.87, -2.9, -0.03], "Si52": [1.67, 0.48, -2.48], "Si88": [-2.12, -2.16, -0.04], "Si89": [-2.94, 0.72, 0.0], "Si81": [2.94, -0.73, -0.01], "Si76": [2.1, 2.2, 0.01]}}, "change of HSE06's formation energy in a cell of twice the area, eV": -0.01}], "to_add_to_HSE06's_formation_energies_eV": {"with Si from 4H-SiC that is in equilibrium with the element C": -0.55, "with C from 4H-SiC that is in equilibrium with the element Si": 0.55}, "HSE06's levels beyond that range, without the electronic search, eV": {"+1/0": -0.5, "0/−1": 3.97}, "charges_tried_and_not_held": {"r²SCAN": {"+2": "a hole lay in the stack's own filled states, wholly or in part"}}, "agreement_of_the_functionals": {"formation_energies_of_one_sign": "1 of 1"}, "run_times": ["r²SCAN relaxation in our DFT code, 26 runs (282 atoms): 48 to 284 s each on 16 vCPUs (AMD EPYC, Intel Xeon).", "search of the defect's forms with the learned potential PET-MAD, 2 runs (282 atoms): 321 to 346 s each on 16 vCPUs (AMD EPYC, Intel Xeon).", "r²SCAN single point with a search for lower states in our DFT code, 4 runs (282 atoms): 100 to 267 s each on 16 vCPUs (AMD EPYC).", "r²SCAN rough single points on the proposed forms in our DFT code, 4 runs (282 atoms): 33 to 265 s each on 16 vCPUs (AMD EPYC, Intel Xeon).", "relaxations with a learned potential, and not DFT, 6 runs (282 atoms): 6 to 20 s each on one shared H100.", "HSE06 relaxation in our DFT code, 4 runs (282 atoms): 221 to 648 s each on 16 vCPUs (AMD EPYC, Intel Xeon).", "HSE06 single point with a search for lower states in our DFT code (282 atoms): 29 s on one H200.", "HSE06 single point with a search for lower states in our DFT code (282 atoms): 1,478 s on 32 vCPUs (Intel Xeon).", "HISS single point with a search for lower states in our DFT code (282 atoms): 1,354 s on 32 vCPUs (AMD EPYC).", "HISS single point with a search for lower states in our DFT code (282 atoms): 53 s on one H200.", "TASK single point with a search for lower states in our DFT code, 2 runs (282 atoms): 84 to 227 s each on 16 vCPUs (AMD EPYC, Intel Xeon).", "HSE06 relaxation in our DFT code (564 atoms): 32 s on one H200.", "HSE06 relaxation in our DFT code (564 atoms): 560 s on 60 vCPUs (Intel Xeon)."]}